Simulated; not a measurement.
{"material": "amorphous In₇₀Mg₃₀ oxide", "nominal_atomic_percent": {"In": 29.79, "Mg": 12.77, "O": 57.45}, "how_its_cells_were_made": "The learned potential PET-MAD-S 1.6 cooled 6 melts of about 101 atoms (starting temperature 3000 to 3600 K) at 68 to 210 K/ps, with its pressure corrected to DFT's, to 45% of their starting temperature, and then to 300 K in a few ps. VASP, in r²SCAN+rVV10 without spin, then relaxed each glass's atoms and volume at 0 K. Springs kept the hot anions from pairing. So fast a quench leaves more disorder than a real glass has, and the composition may really crystallise or unmix.", "cells": 6, "density": {"method": "The volume that VASP's r²SCAN+rVV10 gave after the learned potential's quench.", "known_error": "It was 4% from the measured density (root mean square) in 45 oxide glasses and dense films.", "g_per_cm3": 6.07}, "thermal_conductivity": {"method": "Calculated by the harmonic theory of Allen and Feldman, in r²SCAN+rVV10 without spin, by our plane-wave PAW DFT code. That relaxed each cell's atoms again at its volume, to 0.003 eV/Å, and found its force constants by perturbation theory, at 500 eV and Γ. They were interpolated to 4×4×4 wavevectors, with the long-ranged forces of the Born charges. A mode's diffusivity sums its couplings to the others by the heat flux, and we gave that sum's delta function a Gaussian's standard deviation of 1.1 meV, which is four spacings of the lower half of the modes. The modes have Bose–Einstein statistics, and the structure is frozen at every temperature. Anharmonicity, the long free paths of sound waves, any electrons' heat and a film's interfaces are left out.", "known_error": "It usually reads low, and it failed its check on films. For about 55 bulk oxide glasses at room temperature, it gave a median 0.8 of the measured value, and 0.65 to 1.1 for eight in ten. About a quarter of those were measured as diffusivities, which we multiplied by our own heat capacities. For 19 oxide and nitride films the median was 0.8 too, but that range was 0.5 to 1.6, and it predicted the changes between one laboratory's films no better than assuming none. In–Zn and In–Ga–Zn oxides read 0.45 to 0.75, and no oxide of Hf or Zr could be checked. Other temperatures are nearly unchecked, and the cold values can be much lower still, as Si₃N₄'s was at 100 K.", "numerical_tests": "In tests on three to fourteen oxide cells each, other k-points, a higher cutoff or HSE06 moved the value at 300 K by under 2%. Twice the atoms moved Al₂O₃'s by 2%, and SiO₂'s by −1 ± 8%. VASP's force constants, with our own sum, agreed within 3% in two cells.", "cautions": ["Some of these results are doubtful; see the notes after them."], "at_300_k_w_per_m_k": 0.824, "its_standard_error_over_the_cells": 0.01, "by_cell_at_300_k_w_per_m_k": {"1": 0.82, "2": 0.868, "3": 0.831, "4": 0.799, "5": 0.818, "6": 0.81}, "thermal_diffusivity_at_300_k_mm2_per_s": 0.322, "by_temperature_w_per_m_k": {"100 K": 0.433, "150 K": 0.587, "200 K": 0.697, "250 K": 0.773, "300 K": 0.824, "400 K": 0.886, "500 K": 0.919, "600 K": 0.939}, "notes_on_the_results": {"cautions": ["In cells 4, 5 and 6, the Bragg reflections are near or over our limit for a glass, so there may be some crystalline order."]}}, "minimum_thermal_conductivity": {"method": "Cahill and Pohl's formula, for comparison, with the speeds of sound from Voigt's averages of VASP's r²SCAN+rVV10 elastic constants. For those a learned potential proposed how the ions follow a strain.", "known_error": "For about 75 oxides and nitrides, the value at 300 K was a median 1.0 times the measured one, and 0.7 to 1.6 for eight in ten. Such cells' Young's moduli average about a fifth under the measured ones, so the speeds are probably a tenth low.", "longitudinal_and_transverse_speeds_km_per_s": [5.28, 2.61], "at_300_k_w_per_m_k": 0.95, "at_high_temperature_w_per_m_k": 1.1}, "thermodynamics": {"method": "Our harmonic sums over the same r²SCAN+rVV10 modes of our DFT code, at constant volume.", "known_error": "They weren't checked against measurements. They leave out anharmonicity, expansion, the glass transition and the configurational entropy.", "heat_capacity_j_per_g_k": {"100 K": 0.177, "150 K": 0.267, "200 K": 0.337, "250 K": 0.387, "300 K": 0.422, "400 K": 0.465, "500 K": 0.488, "600 K": 0.502}, "vibrational_entropy_at_300_k_j_per_k_and_mole_of_atoms": 20.9, "zero_point_energy_mev_per_atom": 62.4}, "vibrations": {"method": "Our sums over the same harmonic r²SCAN+rVV10 modes and Allen–Feldman diffusivities of our DFT code, with the cells pooled. A participation ratio is 1 where all atoms share a mode's energy equally.", "known_error": "They weren't checked against measurements. In four cells of various glasses, VASP's wavenumbers agreed within about 5 cm⁻¹ (root mean square). So small a cell describes the lowest band poorly, and overstates a localised mode's participation ratio.", "columns": ["per cent of the modes", "their mean diffusivity in mm²/s", "per cent of the conductivity at 300 K", "their mean participation ratio at Γ", "per cent of the infrared intensity at Γ, by the Born charges of every cell"], "by_wavenumber_per_cm": {"0 to 50": [1.6, 1.001, 6.2, 0.17, 0.3], "50 to 100": [8.1, 0.514, 16.2, 0.25, 1.1], "100 to 150": [11.0, 0.408, 17.2, 0.27, 2.1], "150 to 200": [9.1, 0.352, 11.9, 0.33, 3.7], "200 to 250": [7.5, 0.27, 7.3, 0.36, 5.9], "250 to 300": [7.7, 0.23, 6.1, 0.33, 9.2], "300 to 350": [8.3, 0.246, 6.6, 0.34, 12.2], "350 to 400": [8.4, 0.272, 6.9, 0.35, 16.3], "400 to 450": [8.2, 0.287, 6.6, 0.34, 18.5], "450 to 500": [7.9, 0.269, 5.5, 0.32, 13.0], "500 to 550": [7.0, 0.234, 3.9, 0.3, 6.6], "550 to 600": [6.6, 0.205, 2.9, 0.25, 5.0], "600 to 650": [5.2, 0.178, 1.8, 0.18, 4.0], "650 to 700": [2.9, 0.12, 0.6, 0.09, 1.8], "700 to 750": [0.5, 0.027, 0.0, 0.04, 0.4], "750 to 800": [0.1, 0.004, 0.0, 0.01, 0.1]}}, "dielectric_response": {"method": "Perturbation theory in r²SCAN+rVV10 by our DFT code, on a shifted 2×2×2 mesh, with the ions' part from the harmonic modes at Γ. One soft mode can dominate that part in a cell, so these are medians over every cell.", "known_error": "These weren't themselves checked against measurements. In 356 oxide cells both constants were a median 2% above those of a method in VASP, whose static constant erred by about 25% against measured oxides. That one was 1.6 to 1.8 times too high for five of nine films with much La or Zr, and only 0.4 to 0.6 of the four highest measured constants, those of Nb₂O₅, SrTa₂O₆, LaLuO₃ and a bismuth borate.", "electronic_dielectric_constant": 4.15, "static_dielectric_constant": 14.7, "mean_born_charges_e": {"In": 3.18, "Mg": 2.06, "O": -2.1}}, "notes_on_the_results": {"remarks": ["2 of the 6 melts showed Bragg peaks at first, and ended amorphous only when cooled again, faster."]}, "run_times": ["r²SCAN+rVV10 relaxation, perturbation theory with a field and Allen–Feldman sums in our DFT code, 6 runs (99 to 101 atoms): 531 to 672 s each on 16 vCPUs (AMD EPYC)."]}